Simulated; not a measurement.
{"formula": "InAs2Se6", "space_group": "C2/c", "property": "surface energy and work function", "of": {"face": "(1 1 -1)", "termination": "Se, with Se at 0.42 Å and AsSe2 at 1.80 Å beneath it as cut"}, "method": {"name": "r²SCAN+rVV10 on a slab", "program": "dft", "known_error": "In our r²SCAN tests, work functions were 0.2 eV too low on average and up to 0.7 (37 faces of 16 crystals), and five elements' mean surface energies within 21% of measurement; compounds' are untested."}, "notes": ["The surface stress is rough: in our test on one face of a metal, it went from 0.8 to 1.9 N/m with the mesh and the thickness.", "The cut breaks 1.2 Se–Se (2.27 Å) bonds per nm², for the two new faces together.", "The slab is bare and stoichiometric. A learned potential (PET-OMat) chose its cut and starting positions, from which r²SCAN+rVV10 relaxed it, with its middle held. A reconstruction may have been missed, and no other thickness was tried."], "caution": "Some of these results are doubtful; see the notes after them.", "structure": {"cell": {"a": 13.681, "b": 12.244, "c": 7.869, "beta": 123.3}, "sites": [["In", "4e", 0, 0.1503, 0.25], ["As", "8f", 0.1968, 0.4039, 0.4884], ["Se", "8f", 0.0636, 0.4476, 0.9856], ["Se", "8f", 0.1388, 0.2501, 0.5955], ["Se", "8f", 0.1415, 0.0445, 0.1855]], "relaxed_in": "r²SCAN+rVV10", "starting_structure": "a calculated one from the Alexandria database", "slab": {"atoms": 36, "thickness_A": 13.2, "surface_cell": {"a": 9.18, "b": 9.33, "gamma": 103.7}}}, "values": {"surface_energy_J_per_m2": 0.16, "work_function_eV": null, "tensile_surface_stress_averaged_over_directions_N_per_m": 0.1, "outer_atoms_move_out_from_slab_middle_A": {"Se": -0.35}}, "ground_state": {"method": "r²SCAN+rVV10", "program": "dft", "energy_above_hull_meV_per_atom": 109, "magnetic_order": "none"}, "notes_on_the_results": {"notes": ["The crystal has next to no gap, but the slab has one of 0.37 eV, and its Fermi level is taken at the middle of that. So its levels are unreliable, and aren't given as values.", "Relaxing forms new Se–Se bonds of 2.37 Å in place of severed ones.", "The atoms of so soft a crystal can stay where the learned potential left them, with forces under the limit, so the outer atoms' moves are unsure.", "The remaining notes are on the crystal's structure and ground state.", "The crystal's relaxation moved far from the starting structure.", "The ground state's bands, in r²SCAN+rVV10, touch or overlap only slightly, and that functional can close a real gap."]}, "run_times": {"this_property": ["The learned potential PET-OMat, first guess at the structure, which DFT may not use (18 atoms): 14 s on 4 vCPUs (AMD EPYC).", "The learned potential PET-OMat, screening and relaxations of candidate slabs, 4 runs (at most 128 atoms): from 75 s (1 face) to 13 min (14 faces) on 16 vCPUs (AMD EPYC), summing to 18 min.", "r²SCAN+rVV10 relaxation in a fixed cell, 4 runs (36 atoms, cell with vacuum): from 85 s (16 k-points, 8 steps) to 5.0 min (20 k-points, 20 steps) on 16 vCPUs (AMD EPYC), summing to 11 min.", "r²SCAN+rVV10 single point, 7 runs: from 39 s (18 atoms, 360 k-points) to 94 s (36 atoms, 42 k-points, cell with vacuum) on 16 vCPUs (AMD EPYC), summing to 7.4 min.", "r²SCAN+rVV10 single point with band energies (36 atoms, 36 k-points, bands at 14 k-points, cell with vacuum): 84 s on 16 vCPUs (AMD EPYC).", "Together these used 10 vCPU-hours.", "These runs were for 4 cuts of its faces together."]}}